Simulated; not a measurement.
{"guest": "N", "face": "NiSi(010)", "about": "N on the face and between the atoms under it. That bears on whether it gathers at the face of a growing film of NiSi, or is buried in it. The face was cut from the crystal with a = 5.16, b = 3.36, c = 5.60 Å, with Ni and Si outermost.", "coverage": "1 N atom in the cell, or 1.7 on each nm²", "method": "Plane-wave PAW DFT in VASP 6.6.1, with its usual datasets at 450 eV. rev-vdW-DF2 made the structures, from the proposals of the learned potential PET-MAD. RPBE, BEEF-vdW and r²SCAN+rVV10 are single points on those, with all lengths scaled to each one's own lattice. The face is an ideal one, in a small cell with no other defect, and energies are electronic unless they say otherwise. The slab is Ni28Si28, 10.0 Å thick with its lowest 16 atoms held, in a cell of 0.58 nm² by 23.6 Å. Its k-mesh is 3×3 for structures and 5×5 for energies, which are extrapolated from a Gaussian smearing of 0.2 eV, and have a dipole correction. The slab's runs have no spin, and each state was tested for a magnet from one start in rev-vdW-DF2. Against rev-vdW-DF2's, lengths are +1.0% in RPBE, +0.5% in BEEF-vdW, -0.8% in r²SCAN+rVV10. A depth is measured from the surface that a ball of radius 4 Å traces as it rolls over the film's nuclei. An atom is on the face where that is negative, shallow down to 2.15 Å, and deep from there to 4.3 Å.", "search": "PET-MAD relaxed 224 starts of the atom, on the face and under it, and found 21 minima that leave the other atoms on their sites. DFT relaxed the lowest few of each zone. A zone's state is the lowest that ended there. Any structure in which whole planes of the film had slid was set aside, even if lower, since these values are for the unfaulted film. PET-MAD then tried 96 bands between near minima, and 48 pushes of the atom. A top is the highest saddle that DFT converged on the lowest route that was found between two states, and was followed down on both sides. A route may begin at any site on the face whose depth is less than −0.8 Å, since moves along the face are taken to be easier. A lower state or route may exist, and a hop this near the face needn't have the bulk's barrier. Last, as a test, each buried state with a film atom over 0.6 Å off its clean site was shaken at random, by about 0.08 Å an atom, and relaxed again. One such shake can miss an unstable state.", "known_errors": ["Our check against measurements, mostly quoted ones, had only lone atoms in pure metals, with no halogen and only two on a lattice site. It added the interstitials' zero-point energies. For the deepest H's energy against the enthalpy of solution in the bulk, in 14 cases (H), rev-vdW-DF2 was off by a mean 0.11 eV (24% of their mean size), and by 21% in the changes between them, which met our mark. The first figure is 42% in RPBE, 52% in BEEF-vdW and 23% in r²SCAN+rVV10. For the face's state against the deepest, beside the enthalpy of segregation, in 15 cases (C, S, Si and H), rev-vdW-DF2 was off by a mean 0.29 eV (23% of their mean size), and by 56% in the changes between them, which missed our mark. The first figure is 25% in RPBE, 25% in BEEF-vdW and 30% in r²SCAN+rVV10. Those on a lattice site were off by 0.70 eV (50%) and 0.75 eV (79%), against measurements that we had marked beforehand as weak.", "For the barriers against measured ones, most of which are of diffusion in the bulk and were set beside the inner hop's, in 15 cases (C, H, N and O), rev-vdW-DF2 was off by a mean 0.24 eV (18% of their mean size), and by 34% in the changes between them, which missed our mark. The first figure is 17% in RPBE, 19% in BEEF-vdW and 19% in r²SCAN+rVV10.", "In random samples, the differences between a case's states and tops moved by a mean 0.01 eV (1% of their mean size) and at most 0.10 eV, in 174 cases, with two more k-points each way in rev-vdW-DF2. Lone atoms' formation energies then moved by a mean 0.01 eV (1% of their mean size) and at most 0.14 eV, in 171 cases. The Bader charges' grid wasn't tested.", "Our DFT code, a second code with its own datasets, differed on the energies between states and tops by a mean 0.02 eV (1% of their mean size) and at most 0.14 eV, in 122 cases, and in r²SCAN+rVV10 by a mean 0.02 eV (1% of their mean size) and at most 0.15 eV, in 122 cases. It didn't repeat the formation energies.", "On lattice sites, a larger slab moved those differences in rev-vdW-DF2 by a mean 0.11 eV (13% of their mean size) and at most 0.53 eV, in 18 cases, and the formation energies by a mean 0.09 eV (5% of their mean size) and at most 0.59 eV, in 20 cases.", "Between the atoms, a larger slab moved those differences in rev-vdW-DF2 by a mean 0.08 eV (4% of their mean size) and at most 0.37 eV, in 9 cases, and the formation energies by a mean 0.05 eV (4% of their mean size) and at most 0.20 eV, in 9 cases.", "With three times the starts, on the same potential, 1 of 119 states and 1 of 15 tops were new or over 0.05 eV lower."], "states": {"on the face": {"formation_energy_eV": {"from": "NH3 less 3/2 H2, in the gas", "rev-vdW-DF2": -0.22, "RPBE": 0.21, "BEEF-vdW": -0.09, "r²SCAN+rVV10": -0.24, "range": "0.45 eV, 237% of their mean size", "signs": "differ"}, "in_rev-vdW-DF2": {"depth_Å": -0.82, "height_over_the_clean_face's_outermost_atoms_Å": 0.49, "nearest_neighbours_Å": {"Si": [1.75, 1.78], "Ni": [2.02]}, "bader_charge_e": -1.82, "largest_move_of_a_film_atom_Å": 0.2, "strain_energy_of_the_film_without_its_guests_on_the_structures_mesh_eV": 0.17, "wavenumbers_cm-1": "324 451 729", "it_and_its_neighbours_Å": "N 0.00 0.00 0.49; Si 0.84 1.49 0.14; Si 0.41 -1.67 0.06; Ni -1.55 1.17 -0.05"}}, "shallow": {"formation_energy_eV": {"from": "NH3 less 3/2 H2, in the gas", "rev-vdW-DF2": 1.94, "RPBE": 2.29, "BEEF-vdW": 1.96, "r²SCAN+rVV10": 2.05, "range": "0.35 eV, 17% of their mean size", "signs": "agree"}, "energy_over_that_on_the_face_eV": {"rev-vdW-DF2": 2.16, "RPBE": 2.07, "BEEF-vdW": 2.04, "r²SCAN+rVV10": 2.29, "range": "0.25 eV, 12% of their mean size", "signs": "agree"}, "in_rev-vdW-DF2": {"depth_Å": 0.19, "height_over_the_clean_face's_outermost_atoms_Å": -0.45, "nearest_neighbours_Å": {"Si": [1.73, 1.79], "Ni": [1.97]}, "bader_charge_e": -1.78, "largest_move_of_a_film_atom_Å": 1.48, "strain_energy_of_the_film_without_its_guests_on_the_structures_mesh_eV": 2.19, "wavenumbers_cm-1": "258 423 769", "it_and_its_neighbours_Å": "N 0.00 0.00 -0.45; Si -0.79 -1.22 0.48; Si 1.58 0.32 -1.24; Ni -0.49 1.48 -1.66"}}, "deep": {"formation_energy_eV": {"from": "NH3 less 3/2 H2, in the gas", "rev-vdW-DF2": 2.37, "RPBE": 2.88, "BEEF-vdW": 2.61, "r²SCAN+rVV10": 2.53, "range": "0.51 eV, 20% of their mean size", "signs": "agree"}, "energy_over_that_on_the_face_eV": {"rev-vdW-DF2": 2.58, "RPBE": 2.67, "BEEF-vdW": 2.69, "r²SCAN+rVV10": 2.77, "range": "0.19 eV, 7% of their mean size", "signs": "agree"}, "in_rev-vdW-DF2": {"depth_Å": 2.83, "height_over_the_clean_face's_outermost_atoms_Å": -3.09, "nearest_neighbours_Å": {"Si": [1.74, 1.84], "Ni": [1.94, 2.01, 2.04]}, "bader_charge_e": -1.82, "largest_move_of_a_film_atom_Å": 0.54, "strain_energy_of_the_film_without_its_guests_on_the_structures_mesh_eV": 1.11, "wavenumbers_cm-1": "437 514 693", "it_and_its_neighbours_Å": "N 0.00 0.00 -3.09; Si 0.99 1.42 -3.19; Si 0.33 -1.81 -3.18; Ni -1.59 1.09 -3.35; Ni 0.20 -0.42 -1.14; Ni 0.10 -0.31 -5.10"}}}, "barriers": {"rates": "By transition-state theory for one atom, at kT/h over the highest in free energy of the top and the two states, with no tunnelling or count of equivalent paths. Only that atom vibrates, harmonically and as in rev-vdW-DF2, with modes under 50 cm⁻¹ raised to that. At a top it has the two modes across its own motion.", "°C": [200, 300, 400], "from the face to the shallow state": {"route": "PET-MAD's route has 2 saddles, of which DFT tried the highest 2.", "inward": {"barrier_eV": {"rev-vdW-DF2": 2.21, "RPBE": 2.14, "BEEF-vdW": 2.12, "r²SCAN+rVV10": 2.4, "range": "0.28 eV, 13% of their mean size"}, "rev-vdW-DF2_zero_point_change_to_the_top_eV": -0.02, "rev-vdW-DF2_prefactor_at_300_°C_per_s": "7.2e+12", "log10_rate_constant_per_s": {"rev-vdW-DF2": [-10.5, -6.4, -3.5], "RPBE": [-9.8, -5.8, -3.0], "BEEF-vdW": [-9.5, -5.6, -2.8], "r²SCAN+rVV10": [-12.5, -8.0, -4.9], "range": [3.0, 2.4, 2.1]}}, "outward": {"barrier_eV": {"rev-vdW-DF2": 0.06, "RPBE": 0.07, "BEEF-vdW": 0.08, "r²SCAN+rVV10": 0.11, "range": "0.05 eV, of values near zero"}, "rev-vdW-DF2_zero_point_change_to_the_top_eV": -0.02, "rev-vdW-DF2_prefactor_at_300_°C_per_s": "6.0e+12", "log10_rate_constant_per_s": {"rev-vdW-DF2": [12.4, 12.5, 12.5], "RPBE": [12.2, 12.3, 12.4], "BEEF-vdW": [12.1, 12.3, 12.4], "r²SCAN+rVV10": [11.8, 12.0, 12.1], "range": [0.6, 0.5, 0.4]}}, "top_in_rev-vdW-DF2": {"depth_Å": 0.0, "height_over_the_clean_face's_outermost_atoms_Å": -0.29, "nearest_neighbours_Å": {"Si": [1.74, 1.78], "Ni": [1.99]}, "bader_charge_e": -1.78, "largest_move_of_a_film_atom_Å": 1.39, "strain_energy_of_the_film_without_its_guests_on_the_structures_mesh_eV": 2.02, "wavenumbers_cm-1": "405 703", "it_and_its_neighbours_Å": "N 0.00 0.00 -0.29; Si -0.89 -1.34 0.38; Si 1.47 0.18 -1.28; Ni -0.67 1.30 -1.64"}, "minima_on_its_two_sides_in_rev-vdW-DF2": {"outer": {"is": "on the face", "depth_Å": -0.25, "eV_against_the_top_on_the_structures_mesh": -0.47}, "inner": {"is": "shallow", "depth_Å": 0.19, "eV_against_the_top_on_the_structures_mesh": -0.07}}}, "from the shallow state to the deep state": {"route": "PET-MAD's route has 7 saddles, of which DFT tried the highest 4. DFT tried the tops of 2 routes.", "inward": {"no_single_barrier_or_rate": "On PET-MAD the route passes a minimum 0.4 eV under this state, at a depth of 1.1 Å, from which it has to climb 1.0 eV. If it is that deep, it would hold the atom, and the top's height wouldn't give the time that this way takes.", "top_over_this_state_eV": {"rev-vdW-DF2": 0.85, "RPBE": 0.88, "BEEF-vdW": 0.95, "r²SCAN+rVV10": 1.01, "range": "0.16 eV, 17% of their mean size"}}, "outward": {"no_single_barrier_or_rate": "In rev-vdW-DF2 on the structures' mesh, the route passes a minimum 0.43 eV under this state, at a depth of 1.2 Å, from which it has to climb 0.53 eV. That minimum would hold the atom, and the top's height wouldn't give the time that this way takes.", "top_over_this_state_eV": {"rev-vdW-DF2": 0.42, "RPBE": 0.29, "BEEF-vdW": 0.3, "r²SCAN+rVV10": 0.53, "range": "0.24 eV, 62% of their mean size"}}, "top_in_rev-vdW-DF2": {"depth_Å": 1.58, "height_over_the_clean_face's_outermost_atoms_Å": -2.21, "nearest_neighbours_Å": {"Si": [1.75, 1.77, 2.18], "Ni": [1.92]}, "bader_charge_e": -1.9, "largest_move_of_a_film_atom_Å": 1.87, "strain_energy_of_the_film_without_its_guests_on_the_structures_mesh_eV": 2.17, "wavenumbers_cm-1": "512 758", "it_and_its_neighbours_Å": "N 0.00 0.00 -2.21; Si 0.40 -1.16 -3.46; Si -1.62 0.53 -1.75; Ni 0.59 -0.01 -0.38; Si 0.69 1.83 -3.17"}, "minima_on_its_two_sides_in_rev-vdW-DF2": {"outer": {"is": "with one of the film's atoms moved by over 1.5 Å", "depth_Å": 1.23, "eV_against_the_top_on_the_structures_mesh": -0.85}, "inner": {"is": "with one of the film's atoms moved by over 1.5 Å", "depth_Å": 2.09, "eV_against_the_top_on_the_structures_mesh": -0.42}}}}, "doubts": ["Some of these results are doubtful; see the notes after them."], "notes_on_the_results": {"doubts": ["The shallow state has one of the film's atoms 1.5 Å off its site, so its energy includes that rearrangement.", "The shallow state isn't the lowest that was found. A structure with one of the film's atoms moved by over 1.5 Å lies 0.12 eV lower, in rev-vdW-DF2 on the structures' mesh, and such structures weren't sought for themselves.", "The deep state may be a magnet, as its test with spin gave no usable energy.", "The top before the shallow state has a whole plane of the film shifted sideways by 0.3 Å, so its energy may depend on the slab's size."]}, "run_times": ["rev-vdW-DF2 single points on a crystal at several volumes in VASP (8 atoms): 1,259 s on 16 vCPUs (AMD EPYC).", "RPBE single points on a crystal at several volumes in VASP (8 atoms): 200 s on 16 vCPUs (AMD EPYC).", "BEEF-vdW single points on a crystal at several volumes in VASP (8 atoms): 592 s on 16 vCPUs (AMD EPYC).", "r²SCAN+rVV10 single points on a crystal at several volumes in VASP (8 atoms): 719 s on 16 vCPUs (AMD EPYC).", "a search with the learned potential PET-MAD, 9 runs (56 to 57 atoms): 17 to 6,630 s each on 16 vCPUs (AMD EPYC, Intel Xeon).", "rev-vdW-DF2 relaxation of a slab in VASP, with the learned potential PET-MAD choosing the steps, 16 runs (56 to 57 atoms): 355 to 1,730 s each on 16 vCPUs (AMD EPYC, Intel Xeon).", "rev-vdW-DF2 single point on a slab in VASP, with Bader's charges by critic2, 10 runs (56 to 57 atoms): 396 to 620 s each on 16 vCPUs (AMD EPYC, Intel Xeon).", "RPBE, BEEF-vdW and r²SCAN+rVV10 single points on a slab in VASP, 9 runs (56 to 57 atoms): 1,857 to 3,178 s each on 16 vCPUs (AMD EPYC, Intel Xeon).", "rev-vdW-DF2 test for spin in VASP (56 atoms): 1,442 s on 16 vCPUs (AMD EPYC).", "rev-vdW-DF2 test for spin, force constants of a guest, and single point without it in VASP, 8 runs (57 atoms): 1,237 to 5,284 s each on 16 vCPUs (AMD EPYC, Intel Xeon).", "rev-vdW-DF2 search for a saddle in VASP, with the learned potential PET-MAD choosing the steps, 18 runs (57 atoms): 621 to 1,294 s each on 16 vCPUs (AMD EPYC, Intel Xeon).", "rev-vdW-DF2 relaxations from a saddle's two sides in VASP, with the learned potential PET-MAD choosing the steps, 6 runs (57 atoms): 963 to 2,888 s each on 16 vCPUs (AMD EPYC).", "rev-vdW-DF2 band between two minima in VASP, with the learned potential PET-MAD choosing the steps (57 atoms): 1,196 s on 32 vCPUs (AMD EPYC).", "rev-vdW-DF2 relaxation of a molecule, and its single points in four functionals, in VASP, 2 runs (2 to 4 atoms): 132 to 197 s each on 16 vCPUs (AMD EPYC, Intel Xeon)."]}